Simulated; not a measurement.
{"material": "amorphous Zr₆₄Ti₈Nb₆Te₂₂ oxide", "nominal_atomic_percent": {"Nb": 1.98, "O": 67.0, "Te": 7.26, "Ti": 2.64, "Zr": 21.12}, "how_its_cells_were_made": "The learned potential PET-MAD-S 1.6 cooled 6 melts of about 100 atoms (starting temperature 3400 to 3900 K) at 74 to 87 K/ps, with its pressure corrected to DFT's, to 45% of their starting temperature, and then to 300 K in a few ps. VASP, in r²SCAN+rVV10 without spin, then relaxed each glass's atoms and volume at 0 K. Springs kept the hot anions from pairing. So fast a quench leaves more disorder than a real glass has, and the composition may really crystallise or unmix.", "cell": "Number 4 of 6. One cell's values scatter about the glass's.", "atoms_in_the_cell": {"Nb": 2, "O": 67, "Te": 7, "Ti": 3, "Zr": 21}, "structure": {"method": "A learned potential's quench, last relaxed in r²SCAN+rVV10 by our DFT code.", "cubic_cell_side_angstrom": 11.001, "positions_angstrom": {"Nb": [[8.82, 7.14, 6.46], [4.22, 8.4, 9.68]], "O": [[9.68, 10.75, 6.84], [9.88, 3.37, 8.49], [8.77, 0.07, 9.62], [9.69, 5.89, 1.63], [2.56, 7.83, 10.46], [4.55, 10.49, 9.76], [4.22, 6.68, 8.89], [2.18, 3.82, 0.17], [1.32, 6.32, 0.97], [2.56, 0.14, 7.3], [2.17, 9.34, 1.93], [1.2, 1.29, 2.9], [10.94, 7.98, 2.93], [2.77, 1.98, 9.37], [6.42, 1.87, 9.52], [7.23, 1.06, 0.74], [1.59, 6.41, 8.19], [5.89, 4.3, 1.8], [9.98, 2.8, 2.51], [7.21, 6.55, 2.8], [0.48, 4.79, 9.71], [0.05, 1.07, 8.47], [1.01, 10.3, 5.07], [3.84, 8.86, 7.75], [8.77, 8.78, 8.16], [5.15, 7.01, 6.21], [7.3, 6.47, 0.14], [2.22, 8.05, 5.71], [6.85, 4.58, 8.51], [6.89, 9.05, 3.09], [9.48, 6.24, 8.18], [2.46, 6.58, 3.48], [3.76, 4.33, 9.24], [5.12, 5.23, 4.36], [8.39, 0.38, 2.88], [2.31, 2.96, 4.66], [8.51, 3.38, 0.23], [7.58, 6.0, 5.47], [3.28, 1.01, 1.36], [6.43, 3.39, 5.74], [0.06, 1.63, 0.22], [1.75, 10.55, 10.17], [7.85, 3.86, 3.35], [0.61, 4.83, 3.41], [3.38, 3.8, 2.52], [6.29, 8.6, 9.4], [10.32, 8.35, 5.76], [7.13, 6.97, 7.69], [3.94, 5.73, 0.59], [10.16, 1.25, 4.99], [6.47, 10.83, 7.71], [3.57, 0.11, 4.35], [6.98, 9.69, 0.71], [4.78, 2.02, 7.32], [5.33, 2.14, 3.58], [7.6, 8.52, 5.68], [10.25, 5.99, 5.78], [4.61, 8.45, 0.58], [5.1, 9.36, 5.5], [9.7, 8.13, 10.74], [10.4, 10.3, 1.35], [3.97, 4.74, 6.65], [7.93, 2.04, 7.33], [10.73, 3.49, 5.97], [1.59, 3.47, 7.76], [1.76, 5.58, 5.79], [4.78, 7.56, 2.85]], "Te": [[9.66, 8.56, 1.63], [10.2, 10.22, 4.96], [6.31, 1.47, 6.4], [0.25, 4.84, 1.49], [4.14, 3.84, 0.75], [10.14, 10.16, 8.69], [6.67, 10.89, 2.29]], "Ti": [[2.96, 0.23, 9.05], [3.42, 3.29, 7.91], [6.11, 3.74, 3.73]], "Zr": [[7.86, 4.88, 1.66], [6.62, 10.96, 9.91], [6.15, 7.46, 4.37], [6.15, 8.87, 7.13], [0.27, 2.73, 4.07], [3.17, 6.79, 7.01], [7.87, 3.14, 9.26], [0.84, 2.75, 9.72], [6.32, 7.81, 1.43], [3.08, 4.83, 4.38], [8.17, 7.25, 9.48], [9.97, 1.93, 6.97], [2.32, 5.76, 10.05], [3.05, 9.94, 5.81], [6.11, 5.21, 6.74], [0.14, 5.0, 7.48], [0.72, 7.02, 4.64], [3.29, 1.65, 3.25], [2.98, 7.59, 1.72], [1.53, 0.06, 1.17], [9.27, 1.51, 1.25]]}}, "density": {"method": "The volume that VASP's r²SCAN+rVV10 gave after the learned potential's quench.", "known_error": "It was 4% from the measured density (root mean square) in 45 oxide glasses and dense films.", "g_per_cm3": 5.25}, "thermal_conductivity": {"method": "Calculated by the harmonic theory of Allen and Feldman, in r²SCAN+rVV10 without spin, by our plane-wave PAW DFT code. That relaxed the cell's atoms again at its volume, to 0.003 eV/Å, and found its force constants by perturbation theory, at 500 eV and Γ. They were interpolated to 4×4×4 wavevectors, with the long-ranged forces of the Born charges. A mode's diffusivity sums its couplings to the others by the heat flux, and we gave that sum's delta function a Gaussian's standard deviation of 1.1 meV, which is four spacings of the lower half of the modes. The modes have Bose–Einstein statistics, and the structure is frozen at every temperature. Anharmonicity, the long free paths of sound waves, any electrons' heat and a film's interfaces are left out.", "known_error": "It usually reads low, and it failed its check on films. For about 55 bulk oxide glasses at room temperature, it gave a median 0.8 of the measured value, and 0.65 to 1.1 for eight in ten. About a quarter of those were measured as diffusivities, which we multiplied by our own heat capacities. For 19 oxide and nitride films the median was 0.8 too, but that range was 0.5 to 1.6, and it predicted the changes between one laboratory's films no better than assuming none. In–Zn and In–Ga–Zn oxides read 0.45 to 0.75, and no oxide of Hf or Zr could be checked. Other temperatures are nearly unchecked, and the cold values can be much lower still, as Si₃N₄'s was at 100 K.", "at_300_k_w_per_m_k": 0.853, "along_x_y_and_z_at_300_k_w_per_m_k": [0.815, 0.866, 0.878], "by_temperature_w_per_m_k": {"100 K": 0.411, "150 K": 0.577, "200 K": 0.7, "250 K": 0.789, "300 K": 0.853, "400 K": 0.932, "500 K": 0.977, "600 K": 1.0}}, "dielectric_response": {"method": "Perturbation theory in r²SCAN+rVV10 by our DFT code, on a shifted 2×2×2 mesh, with the ions' part from the harmonic modes at Γ. One soft mode can dominate that part in a cell.", "known_error": "These weren't themselves checked against measurements. In 356 oxide cells both constants were a median 2% above those of a method in VASP, whose static constant erred by about 25% against measured oxides. That one was 1.6 to 1.8 times too high for five of nine films with much La or Zr, and only 0.4 to 0.6 of the four highest measured constants, those of Nb₂O₅, SrTa₂O₆, LaLuO₃ and a bismuth borate.", "electronic_dielectric_constant": 4.68, "static_dielectric_constant": 20.8, "mean_born_charges_e": {"Nb": 5.86, "O": -2.47, "Te": 4.38, "Ti": 4.55, "Zr": 5.22}}, "run_times": ["r²SCAN+rVV10 relaxation, perturbation theory with a field and Allen–Feldman sums in our DFT code (100 atoms): 590 s on 16 vCPUs (AMD EPYC)."]}